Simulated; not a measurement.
{"formula": "PbY2I2", "space_group": "R-3m", "property": "refractive index and optical absorption", "method": {"name": "r²SCAN+rVV10 by independent particles, moved to HSE06's gap, without excitons, local fields, phonons or spin–orbit coupling", "program": "dft", "known_error": "In our test on PbTe, whose gap spin–orbit coupling nearly closes, this method falsely made it a solar cell of 28% efficiency."}, "notes": ["Local fields would lower the index and the absorption most for light polarised perpendicular to its layers. In our tests on four layered semiconductors, that index less the one within the layers was 0.2 to 0.6 too high, so a large birefringence may be half the real one, and a small one many times too small or of the wrong sign. If p, d or f levels of Pb and I form a band edge, spin–orbit coupling mixes them, which can shrink the spread between polarisations.", "The onsets share the error of HSE06's gap. In our tests on ten halides of Tl or Pb, HSE06 without spin–orbit coupling missed the measured gap by 0.3 eV on average, either way.", "In our tests on five halides of Tl or Pb, HSE06's gap with the coupling was 0.4 to 1.0 eV narrower than the measured one.", "Coordinates of k are in the reciprocal axes of the conventional cell.", "The remaining notes are on the crystal's structure and ground state.", "Without spin–orbit coupling, the gap in r²SCAN+rVV10 of a compound of Pb, Bi or Po can be far wider than the real one, as it is in PbTe and Bi₂Te₃.", "With spin–orbit coupling a gap in r²SCAN+rVV10 is usually too narrow, so it needn't be nearer the real one than the gap without."], "caution": "Some of these results are doubtful; see the notes after them.", "values": {"refractive_index_at_long_wavelengths": 3.42, "electronic_permittivity": 11.7, "refractive_index_at_589_nm": 2.39, "refractive_index_at_589_nm_by_polarisation": {"across c": 1.64, "along c": 3.5}, "birefringence_at_long_wavelengths": 0.767, "birefringence_at_589_nm": 1.852, "abbe_number": null, "onset_of_direct_absorption_at_1_per_μm_eV": 0.99, "onset_above_band_gap_eV": 0.59, "onset_of_direct_absorption_at_10_per_μm_eV": 0.99, "direct_absorption_at_589_nm_per_μm": 19, "efficiency_of_an_ideal_solar_cell_0.5_μm_thick_by_direct_absorption_percent": 6.5}, "structure": {"cell": {"a": 4.389, "c": 31.817}, "sites": [["Pb", "3a", 0, 0, 0], ["Y", "6c", 0, 0, 0.3866], ["I", "6c", 0, 0, 0.2198]], "relaxed_in": "r²SCAN+rVV10", "starting_structure": "a calculated one, made by putting other elements into a structure from the Materials Project or the Crystallography Open Database and relaxing it with the learned potential PET-OMat"}, "ground_state": {"method": "r²SCAN+rVV10", "program": "dft", "energy_above_hull_meV_per_atom": 0, "magnetic_order": "none"}, "notes_on_the_results": {"notes": ["Spin–orbit coupling takes much of HSE06's gap, so this spectrum, which lacks it, may be far from the real one.", "Every transition is moved up by 0.21 eV, which makes the least direct gap 0.99 eV, as in HSE06. The band gap in HSE06 is 0.39 eV, and without phonons nothing is absorbed between the two.", "The transition across r²SCAN+rVV10's least direct gap, at the zone-boundary point k = (0.5, 0, 0.5), is allowed: its Kane energy 2|p|²/m is 1.47 eV, as a mean over polarisations (2.2 across c and 0.00 along c).", "Some polarisation reaches 1 per μm at 0.99 eV, and at 1.67 eV all of them do, a spread of 0.68 eV. By axis, it is first reached at 0.99 eV across c and 1.67 eV along c.", "Up to 8 eV, the mean ε₂, smoothed by 0.1 eV, has peaks of 13 at 1.1 eV, 7.5 at 4.5 eV and 8.9 at 5.8 eV.", "Light of 589 nm lies above the direct gap, so the index there is the real part of a complex one, which we haven't tested and which can change fast with the wavelength. The mean index rises by 0.5085 from 656 to 486 nm, for an Abbe number of 2.7, which doesn't count, since the crystal absorbs at or near those wavelengths.", "Sunlight (AM1.5G) offers 67.0 mA/cm² above the band gap of 0.39 eV, of which a film 500 nm thick on a mirror, with no reflection at its front, absorbs 49.0 by direct transitions. With only the radiative loss of a perfect absorber with that gap, a film's efficiency would be 6.5%. With so indirect a gap a real film also absorbs with a phonon's help, as silicon does, and could be far more efficient.", "Spin–orbit coupling, which is left out, leaves little or no band gap, and may move the onsets too. A solar cell's efficiency could be far from this one.", "The remaining notes are on the crystal's structure and ground state.", "Spin–orbit coupling takes the ground state's density of states at the Fermi level from 0.00 to 0.09 per eV per atom."]}, "run_times": {"this_property": ["HSE06 single point with band energies, 2 runs (5 atoms, 100 k-points): 13 s (bands at 2 k-points) and 30 s (bands at 6 k-points) on 16 vCPUs.", "r²SCAN+rVV10 single point with independent-particle optics (5 atoms, 242 k-points, 121-point k-mesh for the optics, 76 bands, k·p interpolation between the k-points): 47 s on 4 vCPUs (Intel Xeon).", "r²SCAN+rVV10 single point with independent-particle optics (5 atoms, 242 k-points, 1 k-point for the optics, 20 empty bands): 27 s on 4 vCPUs (Intel Xeon).", "Together these used 16 vCPU-minutes."]}}